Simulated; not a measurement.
{"formula": "Y3SbS2", "space_group": "P-3m1", "property": "optical response and colour of a metal", "method": {"name": "r²SCAN", "program": "dft", "known_error": "In our tests on 21 metals, its reflectance near 633 nm missed the measured one by 4 percentage points in the median, but by 19 to 28 in copper, TiN and AuAl₂, and in an earlier test by 38 in VN."}, "notes": ["The spectrum is that of independent particles, without local fields or spin–orbit coupling. The free electrons' damping isn't calculated, but taken as 0.1 eV. The transitions between bands are smeared by 0.1 eV, and their lifetimes, which would smooth peaks and dips, are left out.", "A reflectance is a flat surface's at normal incidence, and the colour is that of its mirror reflection in daylight. They and ε are means over polarisations. The film is free-standing and has that mean ε, and the sunlight is AM1.5G. The sphere is far smaller than the wavelength, and a value for a range is a mean over photon energy. The dip is the lowest clear local minimum from 390 to 750 nm, and its place is only rough.", "The lowest plasmon is taken as the first energy at which ε₁ rises through zero with an ε₂ under 2, or under 5 if that zero is sharp. The strongest peak of energy loss can lie far higher. Over 8 eV ε₁ often grazes zero, so the plasmon can be many eV wide, and another zero could have counted. Its energy hasn't been tested against measurement."], "values": {"unscreened_plasma_energy_of_free_electrons_eV": 3.54, "least_unscreened_plasma_energy_over_polarisations_eV": 2.96, "polarisation_of_plasmon_and_onset": "across c", "lowest_plasmon_eV": 16.72, "interband_onset_eV": null, "reflectance_percent": {"450 nm": 22, "550 nm": 33, "633 nm": 45, "650 nm": 46}, "permittivity_at_633_nm": {"ε1": -2.3, "ε2": 7.4}, "dip_in_reflectance": {"wavelength_nm": 450, "reflectance_percent": 22}, "interband_ε2": {"0.5 eV": 34, "0.75 eV": 35, "1 eV": 16, "1.25 eV": 9.9, "1.5 eV": 7.0, "2 eV": 6.8, "3 eV": 5.3, "5 eV": 6.2}, "plasmonic_quality_−ε1/ε2_at_633_nm": 0.31, "colour_CIELAB": {"L*": 65, "a*": 8, "b*": 18, "C*": 20}, "sunlight_absorbed_by_an_opaque_piece_percent": 49, "daylight_through_a_10_nm_film_percent": 58, "width_of_hyperbolic_range_eV": 0.0, "absorption_of_a_small_sphere_in_water_um2_per_um3": {"400 to 700 nm": 26, "700 to 1350 nm": 13}, "mean_interband_ε2_from_800_to_2500_nm": 19}, "structure": {"cell": {"a": 4.078, "c": 9.925}, "sites": [["Y", "1a", 0, 0, 0], ["Y", "2d", "1/3", "2/3", 0.3093], ["Sb", "1b", 0, 0, 0.5], ["S", "2d", "1/3", "2/3", 0.8455]], "relaxed_in": "r²SCAN", "starting_structure": "a calculated one from the Open Quantum Materials Database"}, "ground_state": {"method": "r²SCAN", "program": "dft", "energy_above_hull_meV_per_atom": 46, "magnetic_order": "none"}, "notes_on_the_results": {"notes": ["The free electrons' plasma energy is 3.54 eV (3.8 across c and 3.0 along c). The plasmon is given for light polarised across c, where the crystal conducts best. That polarisation's ε₁ first rises through zero at 2.36 eV, but with an ε₂ of 4.7 that is too damped to count as a plasmon. With such a loss a zero counts only if its width is under a fifth of its energy, and this one's width is 1.71 eV. The lowest zero that is sharp, or has little loss, is the plasmon at 16.72 eV.", "Up to 8 eV, the mean ε₂ of the transitions between bands has a local peak of 7.3 at 6.2 eV. For light polarised across c, the ε₂ of the transitions between bands is already over 1 at 0.3 eV, the lowest energy that is looked at, so no onset is given. A clear window, in which it stays under 1 just above the plasmon, is looked for only where the plasmon lies under 5 eV.", "At 633 nm, depending on the polarisation, it reflects 44% across c and 48% along c, a contrast of 4 points.", "Between 0.5 and 5 eV, a small sphere of it in water absorbs with its most prominent peak at 2.19 eV, where its cross-section for each volume is 34 μm² per μm³ and ε is −0.81 + 5.5i. By 5 eV that cross-section has risen further, to 42. The sphere's plasmon needs ε₁ near −3.5 and a small ε₂.", "From 0.45 eV to 0.75 eV, ε₁ is negative for one polarisation and positive for another, and that is the widest of several such stretches. But to count as hyperbolic it has to be larger in size than ε₂ in both, and no such range is 0.05 eV wide. Within that stretch it comes nearest at 0.56 eV, where ε is −77 + 37i across c and 31 + 37i along c."]}, "run_times": {"this_property": ["r²SCAN single point with independent-particle optics (6 atoms, 540 k-points, 87 bands, k·p interpolation between the k-points): 54 s on 4 vCPUs (AMD EPYC)."]}}